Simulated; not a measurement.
{"formula": "Ag5Hg4P8Cl5", "space_group": "C2/m", "property": "Bader charges", "method": {"name": "r²SCAN, with Bader's analysis of the density", "program": "our DFT code", "known_error": "In our tests on over 100 crystals, our DFT code's and VASP's mean charges of an element differed by 0.01 e in the median, and by about 0.3 e at most, in perchlorates, where our DFT code's match a calculation with all the electrons."}, "notes": ["Sites are numbered by element in the order of the structure's list, and are given only where an element's atoms differ by 0.05 e or more.", "A Bader charge is not an oxidation state: in a salt it's usually smaller, and in an alloy it also counts how the atoms share the space.", "Our own script averages the atoms' charges, and gives any maximum of the density on a bond between two like atoms of a non-metal or metalloid to those atoms.", "The values leave out spin–orbit coupling.", "The remaining notes are on the crystal's structure and ground state.", "r²SCAN puts Cu's and Ag's filled d levels too high, so such a compound's gap is typically 0.6 to 1.1 eV too narrow, and can close."], "structure": {"cell": {"a": 14.527, "b": 11.011, "c": 6.302, "beta": 104.12}, "sites": [["Ag", "2a", 0, 0, 0], ["Ag", "4g", 0, 0.3553, 0], ["Ag", "4i", 0.2938, 0, 0.0547], ["Hg", "8j", 0.1542, 0.1716, 0.5321], ["P", "4i", 0.2595, 0, 0.6583], ["P", "4i", 0.3577, 0, 0.445], ["P", "8j", 0.0526, 0.3477, 0.4006], ["Cl", "2c", 0, 0, 0.5], ["Cl", "8j", 0.1395, 0.1656, 0.0239]], "relaxed_in": "r²SCAN", "starting_structure": "a calculated one from the Materials Project"}, "values": {"mean_charges_e": {"Ag": 0.4, "Hg": 0.41, "P": -0.05, "Cl": -0.65}, "charges_of_unlike_sites_e": {"Ag1": 0.6, "Ag2": 0.34, "Ag3": 0.37, "P1": -0.11, "P2": 0.0, "P3": -0.05}, "mean_basin_volumes_Å3": {"Ag": 21.4, "Hg": 24.4, "P": 18.7, "Cl": 26.8}}, "ground_state": {"method": "r²SCAN", "program": "our DFT code", "energy_above_hull_meV_per_atom": 0, "magnetic_order": "none"}, "run_times": {"this_property": ["Our DFT code, r²SCAN single point with Bader charges (22 atoms, 80 k-points): 19 s on 16 vCPUs (AMD EPYC)."]}}